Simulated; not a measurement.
{"material": "amorphous HfO₂", "defect": "Yb in place of Hf", "method": "These results are calculated by density functional theory, in the hybrid HSE06 unless a key names another functional. The film is modelled by 6 periodic cells, with no surface, which were chosen from 12 for a low energy and a wide gap. First the learned potential PET-MAD-S 1.6 quenched them from the melt at about 70 K/ps, with springs to keep hot anions from pairing. r²SCAN then aged each by keeping whichever of over 100 local disturbances lowered it, and r²SCAN+rVV10 relaxed it to zero stress. Plain r²SCAN then relaxed its atoms once more. Each site is a random Hf atom of a cell. The film only relaxes about the defect, and isn't melted or annealed with it, so an impurity that was there during growth may be bonded otherwise. Our plane-wave PAW DFT code relaxed each charge at fixed volume and spin, first in r²SCAN (500 eV) from distorted starts and from the neighbouring charges' structures, and then in HSE06 (450 eV) from the best of those, at Γ. Spin–orbit coupling and zero-point motion are left out. Charged cells have Kumagai and Oba's correction, and vertical levels that of Gake et al., both in our own code, with the film's dielectric constants from perturbation theory in r²SCAN, at Γ in one to three of its cells.", "known_error": "In our tests, mostly on vacancies, H and main-group guests in oxides and nitrides, a site's thermodynamic level in HSE06 moved by 0.05 eV in VASP at the same structures (root mean square), by 0.2 in a cell four times as large, and by 0.2 with 60% more starts, which moved a mean of six sites by 0.1. Most hardly moved, and a few by 1 eV or more. Those starts moved HSE06's vertical levels by 0.4 eV, and formation energies in both HSE06 and r²SCAN by 0.2, apart from two sites in Si₃N₄. Where we compared them, HSE06's gaps of such cells lay from about 1.5 eV under measured ones (SiO₂ and AlN) to about 1 over (Nb₂O₅), so whether a level near an edge is in a real film's gap isn't settled.", "check_against_measurements": "In HSE06, eleven vertical levels in amorphous oxides were 0.9 eV from measured absorption, photoemission and detrapping energies (root mean square), which misses our bar of 0.6, though an absorption also has the attraction that these leave out. The error in a change was 1.2 eV, against 2.1 for predicting none. HSE06's thermodynamic levels in two silicate glasses failed against redox potentials in melts: under 80% of pairs were in order, and changes were worse than predicting none. A melt compensates each charge and these cells don't, and the errors follow the defect's charge, by about 1 eV for each unit.", "warnings": ["Where a relaxed state has an unpaired hole on the film's anions, its spin was only tried parallel to the 4f shell's."], "definitions": "A level is the Fermi level at which two relaxed charges are equal in energy, whatever barrier lies between them. A vertical level keeps the atoms of its first charge, and has no attraction between electron and hole. Each method's edges are its own highest filled and lowest empty levels of the same cell with nothing added. They can be tail states, and they and the film's own traps can lie on the miscoordinated atoms that a fast quench leaves. U is the level at which a charge gains an electron less that at which it loses one. It is given only at sites where every carrier is on or beside the defect, and the spin on the Yb changes in both steps with no bond between anions made or broken, so its mean needn't be the difference of the mean levels. A carrier counts as spread if under about half of it lies in a sphere of 15 atoms' volume. So small a cell can't hold a shallow, hydrogen-like state. A state with no unpaired electron is spin-restricted. Each method has its own state of each charge, which is the lowest that it found, except that one with a spread carrier has to be 0.7 eV lower to count, and one with a carrier trapped elsewhere 0.5 eV. Charges that weren't tried can be lower, as the film itself can trap further carriers. A bond is any contact within 0.45 Å of the covalent radii's sum that no third atom bridges at over 80°. Formation energies have the Fermi level at the method's own valence edge, and exchange atoms with fcc Yb and hcp Hf. They leave out what the glass itself gained, where undoing the defect shows a gain. If the Yb held all the change, its formal valence would be the charge plus 4.", "charges_tried": ["0", "−1", "−2"], "sites": 6, "levels": [{"charges": "0/−1", "above_valence_edge_in_hse06_ev": {"mean": 0.93, "standard_deviation": 0.1, "sites": 6}, "below_conduction_edge_in_hse06_ev": {"mean": 4.69, "standard_deviation": 0.11, "sites": 6}, "above_valence_edge_by_site_in_hse06_ev": [0.81, 0.85, 0.92, 0.94, 1.1, 0.94], "above_valence_edge_where_all_carriers_are_on_or_beside_the_defect_in_hse06_ev": {"mean": 0.88, "standard_deviation": 0.06, "sites": 4}, "above_valence_edge_in_r2scan_ev": {"mean": 0.31, "standard_deviation": 0.07, "sites": 6}, "notes_on_hse06": ["At 4 of the 6 sites the spin changes on the atoms beside the Yb, and hardly on the Yb itself.", "At 2 of the 6 sites a carrier lies mainly on the film's atoms beyond the defect's first neighbours at charge 0, in a trap that the film has anyway or that the defect made."]}, {"charges": "−1/−2", "above_valence_edge_in_hse06_ev": {"mean": 4.93, "standard_deviation": 0.35, "sites": 6}, "below_conduction_edge_in_hse06_ev": {"mean": 0.69, "standard_deviation": 0.34, "sites": 6}, "above_valence_edge_by_site_in_hse06_ev": [5.32, 4.84, 5.26, 4.54, 4.51, 5.08], "above_valence_edge_in_r2scan_ev": {"mean": 3.41, "standard_deviation": 0.25, "sites": 6}}], "vertical_levels": [{"from_charge": "0", "to_charge": "−1", "above_valence_edge_in_hse06_ev": {"mean": 2.42, "standard_deviation": 0.13, "sites": 4}, "below_conduction_edge_in_hse06_ev": {"mean": 3.17, "standard_deviation": 0.26, "sites": 4}, "above_valence_edge_by_site_in_hse06_ev": [2.32, 2.52, 2.3, 2.55, null, null], "notes_on_hse06": ["At 2 of the 6 sites there is no value, as a carrier lay away from the defect, the orbital nearest the gap wasn't the defect's, the changed state wasn't found on it, or a calculation failed. The mean leaves such sites out."]}, {"from_charge": "−1", "to_charge": "−2", "above_valence_edge_in_hse06_ev": {"mean": 5.84, "standard_deviation": 0.27, "sites": 6}, "below_conduction_edge_in_hse06_ev": {"mean": -0.22, "standard_deviation": 0.27, "sites": 6}, "above_valence_edge_by_site_in_hse06_ev": [6.16, 5.82, 6.09, 5.53, 5.52, 5.91], "notes_on_hse06": ["At 4 of the 6 sites it lies within the conduction band."]}, {"from_charge": "−2", "to_charge": "−1", "above_valence_edge_in_hse06_ev": {"mean": 3.92, "standard_deviation": 0.43, "sites": 6}, "below_conduction_edge_in_hse06_ev": {"mean": 1.69, "standard_deviation": 0.41, "sites": 6}, "above_valence_edge_by_site_in_hse06_ev": [4.41, 3.72, 4.32, 3.5, 3.41, 4.17]}], "states_in_hse06": [{"charge": "0", "sites_by_where_its_carriers_lie": {"on or beside the defect": 4, "some trapped elsewhere in the film": 2}, "sites_where_it_is_the_lowest_of_the_charges_tried_somewhere_in_the_gap": 6, "sites_by_unpaired_electrons": {"2": 6}, "sites_by_element_with_most_spin": {"Yb": 6}, "sites_where_a_start_failed_so_that_the_lowest_state_may_be_missed": 4, "the_guests_spin_and_bonds_are_of": "the 4 of these sites with no carrier elsewhere", "spin_on_the_added_Yb_where_the_state_has_unpaired_electrons": {"mean": 0.98, "standard_deviation": 0.0, "sites": 4}, "bonds_of_the_added_Yb": {"O": {"mean_number": 7.2, "mean_length_angstrom": 2.3}}, "formation_energy_in_r2scan_ev": {"mean": 3.35, "standard_deviation": 0.3, "sites": 6}}, {"charge": "−1", "sites_by_where_its_carriers_lie": {"on or beside the defect": 6}, "sites_where_it_is_the_lowest_of_the_charges_tried_somewhere_in_the_gap": 6, "sites_by_unpaired_electrons": {"1": 6}, "sites_by_element_with_most_spin": {"Yb": 6}, "spin_on_the_added_Yb_where_the_state_has_unpaired_electrons": {"mean": 0.99, "standard_deviation": 0.0, "sites": 6}, "bonds_of_the_added_Yb": {"O": {"mean_number": 6.8, "mean_length_angstrom": 2.27}}, "formation_energy_in_r2scan_ev": {"mean": 3.66, "standard_deviation": 0.27, "sites": 6}}, {"charge": "−2", "sites_by_where_its_carriers_lie": {"on or beside the defect": 6}, "sites_where_it_is_the_lowest_of_the_charges_tried_somewhere_in_the_gap": 6, "sites_by_unpaired_electrons": {"0": 6}, "bonds_of_the_added_Yb": {"O": {"mean_number": 6.8, "mean_length_angstrom": 2.37}}, "formation_energy_in_r2scan_ev": {"mean": 7.07, "standard_deviation": 0.5, "sites": 6}}], "film": {"cells": 6, "atoms_in_a_cell": {"Hf": 36, "O": 72}, "atoms_of_all_its_cells_by_number_of_bonds_in_r2scan": {"Hf": {"5": 4, "6": 77, "7": 113, "8": 20, "9": 2}, "O": {"2": 9, "3": 265, "4": 152, "5": 6}}, "density_in_r2scan_rvv10_g_per_cm3": 9.64, "static_dielectric_constant_in_r2scan": 19.14, "electronic_dielectric_constant_in_r2scan": 4.52, "gap_in_hse06_ev": 5.62, "gap_in_r2scan_ev": 4.49, "cells_found_to_trap_one_hole_stably_with_nothing_added_in_hse06": "6 of 6", "level_of_that_hole_above_valence_edge_in_hse06_ev": {"mean": 1.0, "standard_deviation": 0.14, "sites": 6}, "cells_found_to_trap_one_electron_stably_with_nothing_added_in_hse06": "5 of 5", "level_of_that_electron_above_valence_edge_in_hse06_ev": {"mean": 5.04, "standard_deviation": 0.13, "sites": 5}}, "run_times": ["a batch of r²SCAN relaxations in our DFT code, 63 runs (108 atoms): 16 to 10,945 s each on 16 vCPUs (AMD EPYC, Intel Xeon).", "a batch of HSE06 relaxations in our DFT code, 37 runs (108 atoms): 51 to 48,497 s each on 16 vCPUs (AMD EPYC).", "a batch of HSE06 single points in our DFT code, 6 runs (108 atoms): 3,744 to 10,246 s each on 16 vCPUs (AMD EPYC).", "a step, with no result as it passed its time limit, 2 runs: 54,004 s each on 16 vCPUs (AMD EPYC)."]}